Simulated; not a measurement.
{"formula": "Li2O", "space_group": "Pnma", "property": "point defect", "of": {"defect": "interstitial H"}, "method": {"name": "r²SCAN supercell at one k-point, searched from several starting structures in PBEsol, corrected for its size, and set against HSE06's band edges", "program": "VASP 6.6.1, with our DFT code for the band edges and the permittivity, and pydefect 0.10.1 for the correction", "known_error": "Hydrogen's levels were 0.07 eV from measured ones on average in eight semiconductors, though in wide gaps it came out deep where a shallow state is also seen; formation energies were 0.5 eV off for Schottky and Frenkel pairs, nearly all in halides, and a like calculation of neutral oxygen vacancies was 0.8 eV off."}, "notes": ["Charges from +1 to −1 were calculated, in a supercell of 96 atoms whose images lie 9.9 Å apart. There, at one mean-value k-point, away from Γ, VASP relaxed eleven defect structures with PBEsol, and then, with r²SCAN, the best at each charge that the defect held. A relaxation stops, often at its first step in the second functional, once it is predicted to gain under 4 meV more in the first or 8 meV in the second, and that gain is counted. One that runs out of steps may have up to 50 meV left. The size correction (after Kumagai and Oba) uses a static permittivity of 11.6 to 14.8 by axis.", "Only its likeliest places were calculated, so a lower one may have been missed. Only the nearest neighbours are listed, so longer bonds may be left out. HSE06 often makes so wide a gap too narrow, by a few tenths of an eV or, in the widest, by over 2 eV, so levels may lie further from one edge or both than is given, and one just inside the true gap may be missed. The edges' error also passes into the formation energies of charged states, and of those with a shallow or localised carrier.", "The remaining notes are on the crystal's structure and ground state.", "The gap in r²SCAN is typically 20 to 30% too narrow, by our tests."], "structure": {"cell": {"a": 5.054, "b": 3.089, "c": 5.813}, "sites": [["Li", "4c", 0.011, 0.25, 0.159], ["Li", "4c", 0.141, 0.25, 0.5799], ["O", "4c", 0.2541, 0.25, 0.9005]], "relaxed_in": "r²SCAN", "starting_structure": "a calculated one from the Materials Cloud three-dimensional crystals database, as copied in the data set Massive Atomic Diversity"}, "values": {"host_band_gap_eV": 7.49, "stable_charges": [1, -1], "transition_levels": [{"charges": "+1/-1", "above_valence_band_eV": 4.11, "below_conduction_band_eV": 3.38}], "formation_energy_with_fermi_level_at_valence_band_top_eV": {"+1": -1.37, "0": 3.67, "-1": 6.85}, "formation_energy_with_fermi_level_in_mid_gap_eV": 2.37, "growth_for_these_energies": {"favours_the_defect": "most", "chemical_potentials_from_elements_at_0_K_eV": {"H": -0.71}, "in_equilibrium_with": ["H₂ gas at 1000 K and 1 bar"]}}, "ground_state": {"method": "r²SCAN", "program": "our DFT code", "energy_above_hull_meV_per_atom": 89, "magnetic_order": "none"}, "notes_on_the_results": {"notes": ["Aligned by the mean electrostatic potential, HSE06's valence-band top lies 0.83 eV below r²SCAN's, and its conduction-band bottom 0.07 eV above r²SCAN's, whose gap is 6.59 eV with the supercell's settings. Unless it is said below, a deep level stays put while those edges move, so its depth changes by that edge's shift.", "The level (+1/−1) takes more than one electron at once (negative U), and there the charge 0 lies 0.93 eV higher.", "At a charge of +1, it has 1 O at 1.00 Å. At a charge of −1, it has 5 Li at 1.60 to 1.78 Å.", "H₂ is taken as no richer than at 1000 K and 1 bar, and all else is at 0 K. Steam and hydrogen's other gaseous compounds are counted only as solids at 0 K, so in a crystal that hydrogen reduces easily the true formation energy is higher. With the Fermi level less than 1.37 eV above the valence-band top, or less than 0.64 eV below the conduction-band bottom, its energy is below zero, so it would form until it had pushed the Fermi level back.", "The remaining notes are on the crystal's structure and ground state.", "The crystal lies 89 meV per atom above another structure of this formula, a measured one (COD 4121514) in space group Fm-3m."]}, "run_times": {"this_property": ["Our DFT code, r²SCAN single point (12 atoms, 108 k-points): 5 s on 4 vCPUs (AMD EPYC).", "Our DFT code, HSE06 single point (12 atoms, 72 k-points): 8 s on 16 vCPUs (AMD EPYC).", "Our DFT code, r²SCAN single point with band energies (12 atoms, 250 k-points, bands at 4 k-points): 6 s on 4 vCPUs (AMD EPYC).", "Our DFT code, r²SCAN DFPT Γ-point phonons, permittivity and Born charges with their ground state (12 atoms, 108 k-points, further k-points of its own for the field's response): 8 s on 16 vCPUs (AMD EPYC).", "pydefect, finite-size charge corrections, 11 runs: 2 to 3 s each on 4 vCPUs, summing to 29 s.", "Its runs, timed or not, include those on the perfect crystal, and any on an element, but not those behind its hull of competing phases."]}}